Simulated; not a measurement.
{"step": "CH2NH* → CH2N* + H*", "face": "HfSi(210)", "about": "Part of a network of reactions for the thermal atomic layer deposition of HfSi on itself. The slab was cut from the crystal at rev-vdW-DF2's lattice (a = 6.878, b = 3.778, c = 5.234 Å), and is 6.0 Å thick, with its lowest 42% of atoms held and Si outermost. In rev-vdW-DF2 it had the lowest surface energy of 39 endings of 9 low-index faces that aren't polar, each in its smallest cell, at chemical potentials midway between those of the film's equilibria with its two neighbouring solids. In rev-vdW-DF2's tests of this slab with Cl, CO and an adatom, a finer k-mesh than the energies' moved an energy of adsorption by up to 0.004 eV (0.2%), a wider cell (where the site was the same) by 0.009 eV (0.5%), and more held layers by 0.07 eV (4.1%), where the percentages are of those energies' mean size.", "method": "Plane-wave PAW DFT in our DFT code. rev-vdW-DF2 made the structures and vibrations, from starts that learned potentials proposed, and r²SCAN+rVV10, optB88-vdW and RPBE are single points on those structures. optB88-vdW is close kin to rev-vdW-DF2, so their agreement shows little, and RPBE has no dispersion, so it binds large fragments too weakly. A star marks what is adsorbed. Each fragment is alone in its cell on a clean face, where a film that grows is crowded and rough. Energies are electronic, with no zero-point energy unless they say so. The slab is Hf24Si24, with its lowest 20 atoms held, in a cell of 1.07 nm² by 22.5 Å, with a dipole correction. Its k-mesh is 2×2 shifted for structures and 3×3 for energies, which are extrapolated from a Gaussian smearing of 0.2 eV. Each energy had a search for lower electronic states. rev-vdW-DF2's also tested for a magnet, and the other methods have spin only where it found one. Wavenumbers are with the slab held still, so by the reduced mass the stretch of a bond to one of its atoms is too low, by up to about half where that atom is much the lighter. Reactants and products are each at their lowest found, and apart, from runs that aren't among those timed here. Free molecules and solids were relaxed in rev-vdW-DF2 too, in cells and meshes of their own, and each method has one cutoff for them and the slab. Atoms count as bonded within 1.22 times the sum of their covalent radii plus 0.1 Å, and hollows of different stacking aren't told apart.", "search": "The learned potential PET-MAD began 18 scans and 40 guesses with the bonds half made, and refined the lowest, which it also tried at 24 other places. Another learned potential climbed from 32 copies of the lowest tops. DFT tried 3 of the lowest paths, and a lower one may exist. Moves between sites and conformers are taken to be faster than the step. One calculator jumped between all these structures, which is the likely cause of any warning on its trajectory's energy.", "known_errors": ["Against 15 barriers of small molecules on Ru, Rh, Ir and NiAl, derived from measurements (three are those of functionals that match molecular beams, one of them RPBE), the mean absolute error was 0.41 eV (46% of the mean size) in rev-vdW-DF2, 0.50 (55%) in r²SCAN+rVV10, 0.35 (39%) in optB88-vdW and 0.16 (18%) in RPBE. On average rev-vdW-DF2 put the 7 from the gas 0.56 eV (77%) too low, the 5 splittings on the surface 0.29 eV (31%) too low and the 3 recombinations 0.28 eV (22%) too high. In rev-vdW-DF2, 29 differences between them of over 0.2 eV (0.87 on average) were 58% off, and 86% had the right sign. So rev-vdW-DF2 missed our pass mark (0.2 eV and 25%, with differences under 50% off and 85% right in sign). RPBE met it. Trends between faces are barely tested. No measured case had a halogen, a precursor or a large ligand, or was on Mo or a silicide.", "A random 162 steps were searched again on PET-MAD alone, about three times as hard and from another seed. In rev-vdW-DF2 its top was over 0.1 eV lower (about 14% of a typical barrier) in 24, and that much higher in 11. Only 10 of the lower ones were converged saddles that lead to the products, and those were at most 0.5 eV lower.", "As a test of the program alone, VASP made r²SCAN+rVV10 single points on the same structures for 1099 steps of smaller fragments without spin. Its barriers differed from our DFT code's by a mean 0.004 eV (0.6% of their mean size), and by at most 0.03."], "outcome": "The top is a saddle that was converged on DFT's forces, with a negative curvature along its mode. DFT relaxations from its two sides gave the structures before and after it. Those could stop at 0.05 eV/Å, so either may be a shelf and no true minimum.", "top_above_the_reactants_eV": {"rev-vdW-DF2": 1.01, "r²SCAN+rVV10": 1.11, "optB88-vdW": 1.05, "RPBE": 1.12, "range": "0.11 eV, 10% of their mean size (0.10 eV without RPBE)"}, "top_above_the_free_molecule_eV": {"rev-vdW-DF2": -0.87, "r²SCAN+rVV10": -0.91, "optB88-vdW": -0.82, "RPBE": 0.07, "range": "0.98 eV, 147% of their mean size (0.09 eV without RPBE)", "signs": "differ, but only by RPBE's"}, "reaction_energy_eV": {"rev-vdW-DF2": -0.21, "r²SCAN+rVV10": -0.19, "optB88-vdW": -0.21, "RPBE": -0.09, "range": "0.12 eV, 69% of their mean size (0.02 eV without RPBE)", "signs": "agree"}, "rates": {"about": "By transition-state theory, at kT/h over the highest in free energy of the top and the two sides, with no tunnelling, diffusion or count of equivalent paths. Where two fragments meet, a constant is per site, and is to be multiplied by both coverages. The adsorbate's atoms vibrate harmonically on a rigid slab, with imaginary modes and those under 50 cm⁻¹ raised to that, which understates the entropy of what is loosely bound.", "°C": [200, 300, 400], "forward": {"rev-vdW-DF2_zero_point_change_to_the_top_eV": -0.2, "rev-vdW-DF2_prefactor_over_the_top_at_300_°C_per_s": "1.2e+13", "log10_rate_constant_per_s": {"rev-vdW-DF2": [4.4, 6.0, 7.1], "r²SCAN+rVV10": [3.3, 5.1, 6.3], "optB88-vdW": [3.9, 5.6, 6.8], "RPBE": [3.2, 5.0, 6.3], "range": [1.2, 1.0, 0.8], "range_without_RPBE": [1.1, 0.9, 0.8]}}, "backward": {"rev-vdW-DF2_zero_point_change_to_the_top_eV": -0.04, "rev-vdW-DF2_prefactor_over_the_top_at_300_°C_per_s": "9.1e+12", "log10_rate_constant_per_s": {"rev-vdW-DF2": [0.3, 2.6, 4.1], "r²SCAN+rVV10": [-0.5, 1.9, 3.6], "optB88-vdW": [-0.1, 2.2, 3.8], "RPBE": [0.4, 2.7, 4.2], "range": [0.9, 0.8, 0.6], "range_without_RPBE": [0.8, 0.7, 0.5]}}, "from_the_gas": {"about": "Of an ideal gas that is trapped at every collision, and then either leaves or takes this step, on 15 sites a nm².", "collisions_per_site_and_s_at_10_Pa": [15000.0, 14000.0, 13000.0], "log10_chance_per_collision": {"rev-vdW-DF2": [0.0, 0.0, 0.0], "r²SCAN+rVV10": [0.0, 0.0, 0.0], "optB88-vdW": [0.0, 0.0, 0.0], "RPBE": [-4.3, -4.3, -4.2], "range": [4.3, 4.3, 4.2], "range_without_RPBE": [0.0, 0.0, 0.0]}}}, "in_rev-vdW-DF2": {"apart": {"CH2NH*": "C to 1 Si; N to 2 Hf", "CH2N*": "C to 1 Hf; N to 2 Hf and 1 Si", "H*": "H to 2 Hf"}, "along_the_path": {"before": {"eV_against_the_top_on_the_structures_mesh": -0.69, "parting_N4–H5_Å": 1.04, "bonded": "C to 1 Hf; N to 2 Hf and 1 Si"}, "top": {"eV_against_the_top_on_the_structures_mesh": 0.0, "parting_N4–H5_Å": 1.46, "bonded": "C to 1 Hf; N to 2 Hf and 1 Si; H to 1 Hf"}, "after": {"eV_against_the_top_on_the_structures_mesh": -1.22, "parting_N4–H5_Å": 2.56, "bonded": "C to 1 Hf; N to 2 Hf and 1 Si; H to 2 Hf"}}, "at_the_top": {"bonds_to_the_slab_Å": {"C1–Hf(s)": [2.35], "N4–Si(s)": [1.83], "N4–Hf(s)": [2.24, 2.37], "H5–Hf(s)": [2.0]}, "own_bonds_Å": {"C1–H2": 1.1, "C1–H3": 1.1, "C1–N4": 1.42}, "bader_charge_e": -1.49, "bader_charges_e": {"C1": 0.04, "H2": 0.02, "H3": 0.03, "N4": -1.53, "H5": -0.05}, "work_function_eV": {"clean": 4.4, "with_it": 4.33}, "d_band_centre_of_the_bonded_atoms_when_clean_eV": 1.42, "largest_move_of_a_slab_atom_Å": 0.25, "wavenumbers_cm-1": "1269i 189 254 376 425 478 563 659 801 1122 1129 1405 1416 2966 3055", "structure_Å": "C1 0.00 0.00 1.77; H2 0.59 -0.53 2.52; H3 -0.87 0.54 2.16; N4 0.74 0.72 0.79; H5 1.28 2.07 0.84; Hf(s) -0.43 -1.02 -0.30; Hf(s) 0.20 2.15 -0.84; Si(s) 2.17 -0.10 0.00"}}, "notes": ["No barrier was sought between the gas and its adsorbed state."], "run_times": ["a search for a fragment's poses with the learned potential PET-MAD (53 atoms): 119 s on 16 vCPUs (Intel Xeon).", "a search for a step's saddles with the learned potential PET-MAD (53 atoms): 438 s on 16 vCPUs (Intel Xeon).", "rev-vdW-DF2 search for a saddle and its ends in our DFT code, with the learned potential PET-MAD choosing the steps (53 atoms): 982 s on 16 vCPUs (Intel Xeon).", "rev-vdW-DF2 relaxation of a slab in our DFT code (48 atoms): 69 s on 16 vCPUs (Intel Xeon).", "rev-vdW-DF2 single point on a slab in our DFT code, with a search for lower electronic states, 3 runs (48 to 53 atoms): 25 to 248 s each on 16 vCPUs (AMD EPYC, Intel Xeon).", "r²SCAN+rVV10 single point on a slab in our DFT code, with a search for lower electronic states, 2 runs (48 to 53 atoms): 90 to 180 s each on 16 vCPUs (AMD EPYC, Intel Xeon).", "optB88-vdW single point on a slab in our DFT code, with a search for lower electronic states, 2 runs (48 to 53 atoms): 50 to 57 s each on 16 vCPUs (AMD EPYC).", "RPBE single point on a slab in our DFT code, with a search for lower electronic states, 2 runs (48 to 53 atoms): 24 to 37 s each on 16 vCPUs (AMD EPYC, Intel Xeon).", "searches for saddles and their ends with a learned potential, and not DFT (53 atoms): 33 s on one shared H100.", "rev-vdW-DF2 force constants of an adsorbate by finite differences in our DFT code (53 atoms): 2,078 s on 16 vCPUs (Intel Xeon)."]}